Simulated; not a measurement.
{"formula": "Pb2Bi2Te5", "space_group": "P-3m1", "property": "surface energy and work function", "of": {"face": "(1 0 -1 0)", "termination": "half a plane of Pb2Te, with BiTe2 at 1.29 Å beneath it as cut"}, "method": {"name": "r²SCAN+rVV10 on a slab", "program": "dft", "known_error": "In our r²SCAN tests, work functions were 0.2 eV too low on average and up to 0.7 (37 faces of 16 crystals), and five elements' mean surface energies within 21% of measurement; compounds' are untested."}, "notes": ["The surface stress is rough: in our test on one face of a metal, it went from 0.8 to 1.9 N/m with the mesh and the thickness.", "Layers, chains or molecules can stay where the learned potential left them, with forces under the limit, so the outer atoms' moves are unsure.", "The cut leaves half of one plane on each side, and a face that ends in a whole plane can have very different values.", "The cut breaks 6.1 Bi–Te (3.07 to 3.26 Å) and 2.4 Pb–Te (3.02 Å) bonds per nm², besides 4.9 Pb–Te (3.61 Å) contacts, for the two new faces together.", "The slab is bare and stoichiometric. A learned potential (PET-OMat) chose its cut and starting positions, from which r²SCAN+rVV10 relaxed it, with its middle held. A reconstruction may have been missed, and no other thickness was tried.", "The values leave out spin–orbit coupling."], "caution": "The crystal's structure or ground state is in some doubt; see the notes after the results.", "values": {"surface_energy_J_per_m2": 0.54, "work_function_eV": 4.38, "tensile_surface_stress_averaged_over_directions_N_per_m": 0.8, "outer_atoms_move_out_from_slab_middle_A": {"Pb": {"least": -0.14, "greatest": 0.04}, "Te": -0.02}}, "structure": {"cell": {"a": 4.455, "c": 18.454}, "sites": [["Pb", "2c", 0, 0, 0.3368], ["Bi", "2d", "1/3", "2/3", 0.1081], ["Te", "1a", 0, 0, 0], ["Te", "2d", "1/3", "2/3", 0.4227], ["Te", "2d", "1/3", "2/3", 0.8005]], "relaxed_in": "r²SCAN+rVV10", "starting_structure": "a calculated one from the Materials Project", "slab": {"atoms": 54, "thickness_A": 11.6, "surface_cell": {"a": 8.91, "b": 18.45, "gamma": 90.0}}}, "ground_state": {"method": "r²SCAN+rVV10", "program": "dft", "energy_above_hull_meV_per_atom": 68, "magnetic_order": "none"}, "notes_on_the_results": {"notes": ["Another cut of this face gives 0.49 J/m².", "The remaining notes are on the crystal's structure and ground state.", "Another structure of this formula, one from Alexandria in space group P-3m1 too but with its atoms arranged differently, lies 60 meV per atom below the crystal.", "The ground state's bands, in r²SCAN+rVV10, touch or overlap only slightly, and that functional can close a real gap.", "Spin–orbit coupling takes the ground state's density of states at the Fermi level from 0.07 to 0.04 per eV per atom."]}, "run_times": {"this_property": ["The learned potential PET-OMat, first guess at the structure, which DFT may not use (9 atoms): 8 s on 4 vCPUs (AMD EPYC).", "The learned potential PET-OMat, screening and relaxations of candidate slabs, 3 runs (at most 128 atoms): from 73 s (1 face) to 6.3 min (14 faces) on 16 vCPUs (AMD EPYC), summing to 8.8 min.", "r²SCAN+rVV10 relaxation in a fixed cell, 7 runs (cell with vacuum): from 8 s (9 atoms, 81 k-points, 4 steps) to 3.7 min (54 atoms, 9 k-points, 14 steps) on 16 vCPUs (AMD EPYC), summing to 9.6 min.", "r²SCAN+rVV10 single point, 2 runs (9 atoms, 169 k-points, cell with vacuum): 15 to 23 s each on 4 vCPUs (AMD EPYC).", "r²SCAN+rVV10 single point, 10 runs: from 12 s (9 atoms, 676 k-points) to 2.2 min (54 atoms, 26 k-points, cell with vacuum) on 16 vCPUs (AMD EPYC), summing to 11 min.", "r²SCAN+rVV10 single point with band energies (9 atoms, 169 k-points, bands at 16 k-points, cell with vacuum): 12 s on 16 vCPUs (AMD EPYC).", "Together these used 7.9 vCPU-hours.", "These runs were for 7 cuts of its faces together."]}}